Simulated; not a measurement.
{"film": "amorphous In–Ga–Zn oxide (In:Ga:Zn = 3:2:1)", "defect": "one added H", "method": "Plane-wave PAW DFT in VASP 6.6.1, with the potentials In_d, Ga_d_GW, Zn, O and H, at 450 eV, in a periodic amorphous cell of about 72 metal atoms, made self-consistent at the one k-point (¼, ¼, ¼). Each run begins with a rough one in PBEsol, which in a charged cell gives a BRMIX warning, as it starts from neutral atoms. Every run is a single point at a structure that r²SCAN relaxed in our DFT code, in a cell that a learned potential had quenched. A defect's structure is a minimum from a search about one site. It needn't be the lowest there, nor its charge the stable one. The cell has one defect for about 100 O, and a uniform background cancels any charge. Its O are matched to the perfect film's by the least movement, which also names any vacant site, and a distance from the defect is from the nearest of that site and its H. The O K edge is the absorption of X-rays by one O's 1s electron, in the dipole approximation, as the mean of three polarisations. The cell is made self-consistent, without spin, with a whole 1s electron or half of one taken from that O and from the cell, in the meta-GGA r²SCAN or LAK. With that density held, the empty levels are found at four special k-points. A line's energy is its level, plus the cost in total energy of the whole hole in the same functional, plus one constant for each method, which puts crystalline ZnO's highest peak at 537.6 eV, the median of seven published spectra, which span 1.1 eV. Lines are Gaussians, 1 eV wide at half height, and there are no vibrations or excitations of a second electron. Everything is for 528 to 548 eV. The edge is where the cross-section first reaches 0.25 Mb, the mean energy is weighted by it, and a peak is a maximum that stands out by 3% of the highest. An initial-state shift is the depth of r²SCAN's 1s level with no hole, less the mean in the perfect cell. For that, the levels of the half of the atoms that lie furthest from the defect are aligned with the perfect cell's. The O is the hydroxyl's, or at a vacancy the one within 4 Å whose level the vacancy changes most, up or down. It's compared with the O at the same site of the perfect film. A film's spectrum would be the mean over all its O. The initial-state shifts aren't corrected for the charged defect's periodic images or background. In, Ga and Zn count as bonded to O within 2.65, 2.35 and 2.5 Å, and to H within 2.45, 2.2 and 2.25, and H to O within 1.3.", "film's_making": "The film is modelled by 8 cubic, periodic and stoichiometric cells of 174 atoms, with no surface and no hydrogen of their own. A learned potential cooled each from a melt, at 10 K/ps from 1,900 to 700 K, at no pressure. r²SCAN relaxed the cells to zero pressure, though a cube keeps a shear stress of about 1 GPa, and aged them: it put a vacancy (neutral, and +2) or a proton at each O, or a hydride beside each metal atom, relaxed, undid that and relaxed again, and kept any form that was over 0.04 eV lower with no O–O or metal–metal bond. A wider search can still find lower ones. A sputtered or ALD film isn't made so, and its structure may differ.", "known_errors": "At three sites in r²SCAN with a whole hole, a 3×3×3 mesh in place of the four k-points changed the cross-section by 1% on average, and moved the edge and peaks by at most 0.1 eV, though a faint peak can come or go. No larger cell was tried, and no second code has repeated a spectrum.", "lab_check": "Six measured peaks of crystalline β-Ga₂O₃, In₂O₃ and Mg(OH)₂ were compared with our nearest ones. On the scale that we had fixed beforehand, from the highest peaks of ZnO and MgO, r²SCAN's with a whole hole were 1.0 eV off on average, or 30% of the peaks' spacing, which misses our bar of 15%. That matched different peaks of MgO, so after seeing the spectra we set the scale here on ZnO alone. On it the miss is 0.5 eV (15%) with a whole hole in either functional, which is no fresh test. Half a hole does as well on the oxides, but gives no separate first peak in the hydroxide. The heights weren't checked, and we found no measured spectrum of a film like these or of a defect.", "series": "O K edges: added H atoms in amorphous In–Ga–Zn oxide (In:Ga:Zn = 3:2:1)", "cell": {"name": "cell 4, site 78", "atoms_with_no_defect": "In36 Ga24 Zn12 O102", "side_Å": 13.03, "film's_density_g/cm³": 6.15}, "charge": "+1", "hydrogen_is": "a hydroxyl", "atoms_within_4_Å_of_the_defect_or_described_below,_by_their_numbers_in_this_cell,_xyz_in_Å": "H 174: 0.00 0.00 0.00; O 98: 0.33 -0.58 0.72; O 96: -0.16 1.52 -1.05; Zn 64: -0.86 0.06 2.23; In 27: 2.47 0.05 0.73; Zn 71: -0.76 0.46 -2.61; O 126: -0.52 1.90 2.17; O 79: 2.77 -0.79 -1.27; Ga 41: -1.82 2.40 -0.94; O 81: 0.80 -0.88 -2.96; O 143: -2.96 1.49 0.16; O 119: -2.39 -0.56 -2.29; O 78: 1.95 0.68 2.71; Ga 51: 1.19 2.56 1.94; O 117: -2.91 -1.82 0.20; O 149: 2.61 2.17 0.56; O 97: 1.04 -3.24 -0.75; Ga 42: 1.75 -2.24 -2.06; In 33: 1.43 3.01 -1.14; Ga 44: 1.68 -3.02 0.94; Zn 68: -3.54 -0.07 -0.78; In 1: -1.61 -2.94 1.49; Ga 50: 2.37 0.21 -2.84; O 75: -1.98 -1.28 3.01; O 135: 2.96 -1.87 1.56; O 95: 0.36 -3.22 2.17", "O": "atom 98", "is": "a hydroxyl's O", "neighbours_(and_how_many_O_each_metal_has)": "Zn at 2.03 Å (3 O), In at 2.23 Å (6 O); H at 0.985 Å", "from_the_defect_Å": 0.98, "in_the_perfect_film": "Ga at 1.85 Å (4 O), Zn at 1.90 Å (4 O), In at 2.17 Å (6 O)", "moved_from_there_Å": 0.33, "initial-state_shift_in_r²SCAN_eV": 0.36, "of_which_the_change_from_the_perfect_film_eV": 0.53, "absorption_in_the_perfect_film": {"cross-section_in_Mb_at_every_0.5_eV_from_528_eV": {"r²SCAN, whole hole": "0.00 0.00 0.00 0.00 0.00 0.01 0.04 0.12 0.31 0.64 0.92 0.97 0.81 0.67 0.65 0.68 0.67 0.67 0.77 0.80 0.76 0.76 0.75 0.70 0.61 0.49 0.45 0.46 0.45 0.44 0.43 0.43 0.45 0.44 0.38 0.33 0.31 0.31 0.31 0.33 0.36", "r²SCAN, half a hole": "0.00 0.00 0.00 0.00 0.01 0.03 0.07 0.16 0.32 0.56 0.83 0.97 0.84 0.72 0.72 0.70 0.66 0.72 0.81 0.86 0.92 0.97 1.01 0.96 0.76 0.61 0.60 0.60 0.59 0.56 0.52 0.54 0.56 0.51 0.44 0.41 0.38 0.36 0.37 0.39 0.43", "LAK, whole hole": "0.00 0.00 0.00 0.00 0.00 0.01 0.05 0.14 0.35 0.69 0.93 0.92 0.74 0.64 0.64 0.66 0.64 0.63 0.72 0.78 0.74 0.74 0.74 0.70 0.59 0.49 0.44 0.44 0.43 0.42 0.42 0.42 0.44 0.43 0.38 0.33 0.31 0.30 0.30 0.33 0.36"}, "peaks_in_eV_(and_Mb)": {"r²SCAN, whole hole": "533.3 (0.98), 537.3 (0.81)", "r²SCAN, half a hole": "533.5 (0.97), 539.0 (1.01), 543.8 (0.56)", "LAK, whole hole": "533.2 (0.96), 535.5 (0.66), 537.4 (0.78)"}, "edge_eV": {"r²SCAN, whole hole": 531.88, "r²SCAN, half a hole": 531.82, "LAK, whole hole": 531.8}, "mean_energy_eV": {"r²SCAN, whole hole": 538.62, "r²SCAN, half a hole": 538.92, "LAK, whole hole": 538.58}}, "absorption_with_the_defect": {"cross-section_in_Mb_at_every_0.5_eV_from_528_eV": {"r²SCAN, whole hole": "0.00 0.00 0.00 0.00 0.00 0.00 0.00 0.01 0.05 0.12 0.28 0.56 0.76 0.85 0.82 0.79 0.81 0.82 0.72 0.79 1.03 1.13 1.11 1.03 0.98 0.91 0.76 0.56 0.41 0.32 0.30 0.30 0.33 0.36 0.39 0.38 0.35 0.31 0.28 0.27 0.27", "r²SCAN, half a hole": "0.00 0.00 0.00 0.00 0.00 0.00 0.01 0.03 0.07 0.14 0.29 0.50 0.70 0.77 0.69 0.64 0.64 0.62 0.58 0.66 0.84 1.00 1.08 1.16 1.25 1.29 1.26 1.06 0.74 0.53 0.46 0.46 0.46 0.49 0.51 0.48 0.41 0.36 0.33 0.32 0.29", "LAK, whole hole": "0.00 0.00 0.00 0.00 0.00 0.00 0.00 0.01 0.04 0.10 0.25 0.53 0.77 0.89 0.89 0.83 0.83 0.81 0.71 0.74 0.96 1.07 1.06 1.01 0.95 0.88 0.76 0.58 0.43 0.33 0.30 0.30 0.33 0.35 0.37 0.38 0.35 0.32 0.29 0.27 0.27"}, "peaks_in_eV_(and_Mb)": {"r²SCAN, whole hole": "534.6 (0.85), 536.3 (0.83), 538.6 (1.13), 545.2 (0.39)", "r²SCAN, half a hole": "534.4 (0.77), 540.6 (1.29), 545.0 (0.51)", "LAK, whole hole": "534.7 (0.91), 538.7 (1.07), 545.4 (0.38)"}, "edge_eV": {"r²SCAN, whole hole": 532.93, "r²SCAN, half a hole": 532.88, "LAK, whole hole": 533.0}, "mean_energy_eV": {"r²SCAN, whole hole": 539.08, "r²SCAN, half a hole": 539.73, "LAK, whole hole": 539.08}}, "change_from_the_perfect_film_eV": {"edge": {"r²SCAN, whole hole": 1.04, "r²SCAN, half a hole": 1.05, "LAK, whole hole": 1.19}, "mean energy": {"r²SCAN, whole hole": 0.46, "r²SCAN, half a hole": 0.8, "LAK, whole hole": 0.5}}, "run_times": ["r²SCAN ground state, with core levels and field gradients, in VASP, 2 runs (174 to 175 atoms): 548 to 601 s each on 16 vCPUs (AMD EPYC).", "r²SCAN single point with a core hole, and its absorption at that density, in VASP, 2 runs (174 to 175 atoms): 3,013 to 3,014 s each on 16 vCPUs (AMD EPYC).", "r²SCAN single point with half a core hole, and its absorption at that density, in VASP, 2 runs (174 to 175 atoms): 2,296 to 2,428 s each on 16 vCPUs (AMD EPYC).", "LAK single point with a core hole, and its absorption at that density, in VASP, 2 runs (174 to 175 atoms): 2,224 to 2,943 s each on 16 vCPUs (AMD EPYC, Intel Xeon).", "LAK ground state, with core levels and field gradients, in VASP, 2 runs (174 to 175 atoms): 793 to 1,039 s each on 16 vCPUs (AMD EPYC)."]}